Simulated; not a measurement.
{"formula": "Ag6Br5F", "space_group": "P3m1", "property": "relaxed structure and formation energy", "method": {"name": "r²SCAN+rVV10", "program": "dft", "known_error": "On layered crystals in our tests, it missed measured formation enthalpies by 0.08 eV per atom and volumes by 1.9% on average. Its competing phases and elements may have used any of our builds. Put on one zero, their energies agreed within 0.13 meV per atom in nine of ten, but about one magnetic run in fifty ended in another state."}, "notes": ["The hull is built from a list of measured and predicted phases of these elements, in the same method. Most of those were relaxed by a learned potential and then loosely by DFT, which in a few left the potential's cell as it was.", "In our tests the cohesive energies of 22 transition metals missed by 0.4 eV per atom on average, and a compound carries its elements' errors in proportion.", "A label such as Ag1 counts that element's sites, in the structure's order.", "The formation energy is relative to fcc Ag, solid Br₂ and F₂ molecules.", "Our list of phases has no other structure of this formula, so none was compared.", "r²SCAN+rVV10 puts Cu's and Ag's filled d levels too high, so such a compound's gap is typically 1 to 2 eV too narrow, and can close."], "caution": "Some of these results are doubtful; see the notes after them.", "structure": {"cell": {"a": 4.275, "c": 19.104}, "sites": [["Ag", "1a", 0, 0, 0], ["Ag", "1a", 0, 0, 0.2912], ["Ag", "1a", 0, 0, 0.6446], ["Ag", "1b", "1/3", "2/3", 0.0876], ["Ag", "1b", "1/3", "2/3", 0.7299], ["Ag", "1c", "2/3", "1/3", 0.3866], ["Br", "1a", 0, 0, 0.147], ["Br", "1a", 0, 0, 0.4368], ["Br", "1a", 0, 0, 0.791], ["Br", "1b", "1/3", "2/3", 0.5855], ["Br", "1b", "1/3", "2/3", 0.9425], ["F", "1c", "2/3", "1/3", 0.2662]], "relaxed_in": "r²SCAN+rVV10", "before_relaxation": {"source": "a calculated one, made by putting other elements into a structure from the Materials Project or the Crystallography Open Database and relaxing it with the learned potential PET-OMat", "space_group": "P3m1", "cell": {"a": 4.407, "c": 21.683}, "sites": [["Ag", "1a", 0, 0, 0], ["Ag", "1a", 0, 0, 0.2618], ["Ag", "1a", 0, 0, 0.6306], ["Ag", "1b", "1/3", "2/3", 0.0836], ["Ag", "1b", "1/3", "2/3", 0.7119], ["Ag", "1c", "2/3", "1/3", 0.3589], ["Br", "1a", 0, 0, 0.1318], ["Br", "1a", 0, 0, 0.3921], ["Br", "1a", 0, 0, 0.7612], ["Br", "1b", "1/3", "2/3", 0.5824], ["Br", "1b", "1/3", "2/3", 0.9533], ["F", "1c", "2/3", "1/3", 0.2496]]}}, "values": {"formation_energy_eV_per_atom": -0.46, "energy_above_hull_meV_per_atom": 99, "cohesive_energy_eV_per_atom": 2.74, "band_gap_eV": 0.8, "gap_is_direct": true, "least_direct_gap_eV": 0.8, "density_g_per_cm3": 5.85, "volume_Å3_per_atom": 25.19, "magnetic_order": "none", "dimensions_of_bonding": 2, "is_polar": true, "nearest_neighbours_Å": {"Ag–F": 2.3, "Ag–Br": 2.65}, "neighbours": {"Ag1, Ag3, Ag4 and Ag5": "4 Br at 2.70 to 2.81 Å and 3 Ag at 2.96 to 2.98 Å [AgBr₄ tetrahedron, angles 103 to 115°]", "Ag2": "3 F at 2.51 Å, 2 Br at 2.76 and 2.78 Å and 3 Ag at 3.07 Å [distorted AgF₃Br₂ trigonal bipyramid]", "Ag6": "1 F at 2.30 Å, 3 Br at 2.65 Å and 3 Ag at 3.07 Å [AgFBr₃ tetrahedron]", "Br1": "5 Ag (3 at 2.72, 1 at 2.76 and 1 at 2.81 Å)", "Br2": "4 Ag (3 at 2.65 and 1 at 2.78 Å)", "Br3 and Br4": "4 Ag at 2.71 to 2.80 Å", "Br5": "4 Ag (3 at 2.70 and 1 at 2.77 Å)", "F": "4 Ag (1 at 2.30 and 3 at 2.51 Å)"}, "lowest_mixture_of_other_formulas": [{"formula": "AgBr", "space_group": "Fm-3m", "share_of_atoms": 0.722, "formation_energy_eV_per_atom": -0.436, "structure_is_from": "the Materials Project"}, {"formula": "Ag5Br2F3", "space_group": "C2/m", "share_of_atoms": 0.278, "formation_energy_eV_per_atom": -0.879, "structure_is_from": "Alexandria"}], "energy_above_that_mixture_meV_per_atom": 99}, "notes_on_the_results": {"notes": ["DFT reaches this structure both by itself and after a learned potential has taken the relaxation's first steps. No distortion of lower symmetry was looked for, except any that an order of spins or orbitals brings, so the crystal may be unstable against one.", "The crystal's relaxation moved far from the starting structure.", "Through its 2 to 4 Br and 0 to 3 F, each Ag shares edges with 3 Ag, and corners with 6 to 10 Ag (Ag–Br/F–Ag 103 to 180°).", "The strongest bonds, judged by their lengths, form layers, and the shortest contact between those is Br–Br at 3.76 Å.", "No lower state came from starting with parallel or opposed spins.", "The band gap is direct, at Γ. The valence bands are as high at A, to within 0.01 eV."]}, "run_times": {"relaxation_and_ground_state": ["r²SCAN+rVV10 single point, 7 runs (12 atoms): from 7 s (36 k-points, light settings) to 33 s (200 k-points) on 4 vCPUs (Intel Xeon), summing to 2.6 min.", "r²SCAN+rVV10 relaxation, 2 runs (12 atoms): 8 s (162 k-points, 2 steps) and 15 s (98 k-points, 7 steps) on 16 vCPUs (Intel Xeon).", "r²SCAN+rVV10 relaxation, 2 runs (12 atoms, 36 k-points): 12 s (4 steps) and 31 s (7 steps) on 4 vCPUs (Intel Xeon).", "r²SCAN+rVV10 single point with band energies (12 atoms, 144 k-points, bands at 71 k-points): 17 s on 16 vCPUs (Intel Xeon).", "r²SCAN+rVV10 single point with band energies (12 atoms, 144 k-points, bands at 8 k-points): 32 s on 4 vCPUs (Intel Xeon).", "Together these used 26 vCPU-minutes."]}}